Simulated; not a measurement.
{"formula": "Ca2Rh5Ga2Sb", "space_group": "P4/mbm", "property": "Bader charges", "method": {"name": "r²SCAN, with Bader's analysis of the density", "program": "our DFT code", "known_error": "In our tests on over 100 crystals, our DFT code's and VASP's mean charges of an element differed by 0.01 e in the median, and by about 0.3 e at most, in perchlorates, where our DFT code's match a calculation with all the electrons."}, "notes": ["Sites are numbered by element in the order of the structure's list, and are given only where an element's atoms differ by 0.05 e or more.", "A Bader charge is not an oxidation state: in a salt it's usually smaller, and in an alloy it also counts how the atoms share the space.", "Our own script averages the atoms' charges, and gives any maximum of the density on a bond between two like atoms of a non-metal or metalloid to those atoms.", "Electrons between the atoms, as in an electride, count as an atom's unless the density has a maximum there.", "The values leave out spin–orbit coupling."], "structure": {"cell": {"a": 9.858, "c": 3.497}, "sites": [["Ca", "4g", 0.1739, 0.6739, 0], ["Rh", "2c", 0, 0.5, 0.5], ["Rh", "8j", 0.067, 0.2056, 0.5], ["Ga", "4g", 0.3757, 0.8757, 0], ["Sb", "2a", 0, 0, 0]], "relaxed_in": "r²SCAN", "starting_structure": "a calculated one from the Alexandria database"}, "values": {"mean_charges_e": {"Ca": 1.36, "Rh": -0.71, "Ga": 0.28, "Sb": 0.29}, "charges_of_unlike_sites_e": {"Rh1": -0.83, "Rh2": -0.68}, "mean_basin_volumes_Å3": {"Ca": 12.4, "Rh": 20.1, "Ga": 12.6, "Sb": 19.6}}, "ground_state": {"method": "r²SCAN", "program": "our DFT code", "energy_above_hull_meV_per_atom": 25, "magnetic_order": "none"}, "run_times": {"this_property": ["Our DFT code, r²SCAN single point with Bader charges (20 atoms, 252 k-points): 29 s on 16 vCPUs (Intel Xeon)."]}}